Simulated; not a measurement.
{"title": "Selective deposition: WCl₅ [tungsten pentachloride] on a layer of the inhibitor SiMe₂(NMe₂)₂ [bis(dimethylamino)dimethylsilane] on amorphous SiO₂ with 4.1 OH per nm²", "layer": {"each_molecule_binds_by": "SiMe₂(NMe₂)₂ + H* → SiC₄H₁₂N* + C₂H₇N", "molecules_in_the_full_cell": 3, "molecules_per_nm2": 2.1, "note": "The layer is taken as given here, whether or not it would form and last at a process's temperature."}, "notation": "A star marks what is bound to the surface, and an inhibitor's group is written as its formula in square brackets.", "series": [{"series": "Selective deposition: WCl₅ [tungsten pentachloride] on a layer of SiMe₂(NMe₂)₂ [bis(dimethylamino)dimethylsilane] on each surface", "what_changes": "the surface"}, {"series": "Selective deposition: each precursor on a layer of SiMe₂(NMe₂)₂ [bis(dimethylamino)dimethylsilane] on amorphous SiO₂ with 4.1 OH per nm²", "what_changes": "the precursor"}, {"series": "Selective deposition: WCl₅ [tungsten pentachloride] on a layer of each inhibitor on amorphous SiO₂ with 4.1 OH per nm²", "what_changes": "the inhibitor"}], "method": {"slab": "The slab was cut from a glass that the learned potential PET-MAD-S 1.6 quenched from the melt, and that r²SCAN+rVV10 relaxed to zero stress. Its lower part is held, and the cut bonds there are capped with H or OH. That potential chose which silanols to condense, and annealed the top, and r²SCAN+rVV10 then chose among several forms. Learned potentials proposed the layer's packing. For this record DFT relaxed all but the 34 held atoms of the slab's 152 (Si₃₂C₁₂H₄₅N₃O₆₀), in a periodic cell of 12.05 by 12.04 Å at 91° (1.45 nm²) that is 30 Å high. Those atoms and that height are the full layer's.", "dft": "Plane-wave PAW DFT, with a cutoff of 540 eV (around which the plane waves fade out), the Γ point alone, Gaussian smearing of 0.01 eV and a dipole correction. Each gas is one molecule in a box, at the same cutoff. Structures were converged on r²SCAN+rVV10's own forces, to 0.05 eV/Å, or at worst 0.1, unless a doubt says otherwise, by our optimiser, in which a learned potential only chooses the next point. Each energy is then a single point with a search for lower electronic states, magnetic ones included. The values in HSE06-D3(BJ), optB88-vdW and rev-vdW-DF2 are such single points on r²SCAN+rVV10's structures, and not those methods' own minima or saddles.", "search": "The structures were proposed by the potential PET-MAD (PET-MAD-S 1.6, learned from r²SCAN without spin), with D3(BJ) added. For binding, the whole precursor was dropped on the layer from up to 32 starts, and the lowest were briefly annealed with the layer. A reaction's own start counts as bound too, unless the potential's way in to it has a hump that would hinder it. A lower start behind such a hump is noted, or listed as a reaction if it binds by over 1.8 eV. Each search's energies count from the lowest, in DFT, of a few forms of the layer alone, among them any lower one that it had itself made. These reactions were searched, unless a note says otherwise: the sort that is fastest on the clean face and up to two others, at the roomiest places that the layer leaves, and the likeliest of a few sorts of attack on the inhibitor. For each, the precursor was lowered into the layer from up to 32 starts, held with its bonds half made, and annealed. The lowest structures were climbed to saddles, or scanned along those bonds. Where the top was low, the precursor was also drawn back out by stages, to look for a higher point on its way in. DFT then converged the best path's top and its products, but didn't follow the path between them. A saddle has a negative curvature in DFT along the reacting bonds, and may have soft unstable motions besides. Where none was reached, the top is a structure that springs held, without the springs' energy, which can lie above or below the true saddle. Where the way in has a top too, the values are for the one whose free energy at 500 K is estimated to be higher, and each rate takes whichever is higher by its own method and temperature. A second learned potential also annealed some of the best structures, and its structure is used where DFT found that clearly lower. A lower pose or path, or another reaction altogether, may exist.", "states": "All of these are r²SCAN+rVV10's, unless a key names another method. An atom's number is its place in the cell, and a bonded neighbour is any atom within about 1.3 times the sum of the covalent radii, which at a saddle can be a mere contact. Energies count from the surface before the step, with any arriving gas far away. Atoms' moments are Hirshfeld's. A slab's gap and edges are those of the whole thin slab at its k-points, surface states and underside included, so they aren't the material's own. The dipole is the whole cell's, and is positive where its positive end is on top. The room above a site is the mean distance to the inhibitors' nearest heavy atom from points 1.5, 3 and 4.5 Å above it, each counted up to 6 Å. Positions are those of the precursor and the atoms that hold it, with the vacuum along +z.", "rates": "Rates are by transition-state theory, from each named method's energies on r²SCAN+rVV10's structures, with a value for each temperature. The spread is the range of the methods' logarithms. rev-vdW-DF2 and optB88-vdW are close kin, so their agreement shows little. Gases are ideal, with their translation, rigid rotation, symmetry number and spin. Calculated vibrations are r²SCAN+rVV10's harmonic ones, of the whole molecule and of the surface's light atoms that it engages. A small imaginary one counts as real, and any under 50 cm⁻¹ is raised to that. Vibrations from the clean face are r²SCAN+rVV10's harmonic ones for the same sort of state without the inhibitor, so they leave out any entropy that crowding takes. Estimated vibrations come from a rule of ours, which turns a gas's rigid motions into soft vibrations and is fitted to calculated ones, so their prefactors are only typical ones. On 919 calculated states, most of them outside that fit, it misses the free energy's thermal part by 12% on average (about 13-fold in a rate at 280 °C), and by far more with bulky ligands, so it's shifted to match a like calculated state where there is one. Every site is taken to cover 0.2 nm², to match the calculated one, to ignore its neighbours and to trap each molecule that strikes it while it's empty. Desorption follows from that by detailed balance. “At once” marks a constant over kT/h, about 10¹³ s⁻¹, where this theory fails and no spread is given. A reaction's rate is how fast an unreacted site is converted for good, if that were its only reaction. A product can fall back until its by-product leaves, or until a further step uses it up, which is assumed to take a second. Only the time that a site spends unreacted is counted, so a rate can exceed that step's. The rate includes the wait for a molecule, so it can't exceed the collisions, and methods that all reach that limit may still differ on the barrier. Tunnelling, other conformers and a weakly bound molecule's free gliding are left out, so the spread isn't the whole error. These are single steps on an ideal face, and not rates of growth."}, "known_errors": ["This method's transition states missed our check against measurements: r²SCAN+rVV10 put 18 of 19, mostly of small molecules on silicon and metals, lower against the gas than experiments do, and was off by 0.38 eV on average (76% of their mean size, or 3.7 decades in a rate at 250 °C), and rev-vdW-DF2 by 0.30 eV (59%). A second check judged r²SCAN+rVV10's mean errors by pass marks that we fixed beforehand. Its measurements are mostly of small molecules, and its desorptions mostly of weakly bound ones, near 200 K. The 55 free-energy barriers to desorption from metals were 22% off, mostly too high, which passes, but is no better than guessing one value for all (rev-vdW-DF2 was 30% off, mostly too low, and misses). Without Au and Ag r²SCAN+rVV10's error is 32%, which would miss. The 31 on bare oxides and graphite were 18% off, which passes (rev-vdW-DF2 was 29% off, and misses). The 20 prefactors of desorption were 1.5 decades off, mostly too high, which only just passes, but is no better than guessing one value for all. The 16 free-energy barriers to a first reaction on metals were 26% off, mostly too low, which misses (rev-vdW-DF2 was 26% off, mostly too low, and misses). The 14 free-energy barriers to a layer's decomposition on metals were 51% off, mostly too high, which misses, and is no better than guessing one value for all (rev-vdW-DF2 was 50% off, and misses). The worst was four times too high, in a perfect layer that left its fragments no free site, and 3 more layers gave no value. The 10 chances that a precursor reacts at a collision were 4.2 decades off, too high in 8, which misses, and is no better than guessing one value for all (rev-vdW-DF2 was 4.0 decades off, too high in 8, and misses). About half of those references are our estimates from the dose that saturates a face, whereas the calculation is for its best site. The 12 chances that H₂ or CH₄ reacts at a collision with a metal were 1.6 decades off, too high in 12, which passes (rev-vdW-DF2 was 1.0 decades off, too high in 10, and passes). The 43 full layers' densities were 27% off, which misses. On metals the outcome was right for 42 of 43 molecules that react on heating, and 18 of 27 that leave whole, which misses. Another 5 of its slowest cases hadn't ended. No rate was checked for a precursor of Mo, Ru or Hf, on a native oxide, or for any precursor on a layer.", "The layer is one packing in a small periodic cell, on an ideal slab, and a missing molecule repeats in every cell. A real layer has a range of gaps, and boundaries and dirt, and can spread aside to make room. A co-reactant can also change it, as by hydrolysing a silane's remaining ligands. So these numbers don't say whether a real film grows. No barrier in a layer has been checked against a measurement.", "Forty cases on layers were searched again, from another seed and with twice the effort. In r²SCAN+rVV10, 76 bound states moved by 0.06 eV on average (5% of the binding), and three were lower by 0.2 to 0.9 eV. 126 reactions' tops moved by 0.15 eV (13% of their mean distance from the gas's level): 12 were lower by 0.2 to 1.3 eV, and 14 higher by 0.2 to 1.0. So the fastest rate at 250 °C moved over a hundredfold on 17 of 75 faces. Both searches share their potentials and their rules for sites, and can miss the same path.", "Outside the rates, energies are electronic ones, extrapolated to no smearing, with no zero-point, thermal or entropy terms and no spin–orbit coupling. They hold for this slab and coverage, and the slab's size wasn't varied for this case.", "These are calculated steps on ideal slabs, and no forecast of whether or where a film grows, even where the methods agree. A rule that we built on such steps called 22 of 50 published cases of selective deposition rightly (44%), where always saying “no selectivity” gets 25.", "The SiO₂ slab isn't in its lowest form. The values here count from the slab as it was prepared, unless they say otherwise."], "doubts": ["This is one patch of 1.5 nm² of one glass, whose sites differ from each other and from other patches'. It has strained small rings, and hollows about 5 Å deep."], "on_the_full_layer": {"the_layer_alone": {"room_above_the_roomiest_site_Å": 3.6, "gap_eV": {"r²SCAN+rVV10": 3.87, "HSE06-D3(BJ)": 4.78}, "band_edges_from_the_vacuum_eV": {"r²SCAN+rVV10": {"highest_filled": -5.0, "lowest_empty": -1.13}, "HSE06-D3(BJ)": {"highest_filled": -5.66, "lowest_empty": -0.88}}, "dipole_e_Å": 0.12}, "binding": {"value": {"quantity": "adsorption energy of the whole precursor, which is negative where it binds", "eV": {"r²SCAN+rVV10": -1.11, "HSE06-D3(BJ)": -1.1, "optB88-vdW": -1.13, "rev-vdW-DF2": -0.95}, "agreement": "The slab's 4 methods with dispersion agree on the sign, and span 0.18 eV, or 16% of r²SCAN+rVV10's value."}, "held_by": "bonding of its W to an inhibitor's N", "shortest_distances_Å": {"its W to an inhibitor's N": 2.44}, "height_of_its_W_above_the_undisturbed_layer's_highest_heavy_atom_Å": 2.2, "bader_charge_of_the_bound_molecule_e": -0.16}, "reactions": [{"sort": "exchange of its Cl with the face's O–H", "equation": "O–H* + WCl₅ → O–WCl₄* + HCl", "outcome": "DFT converged a saddle. On the way in between the inhibitors, the potential found no hump that lay above both its own top of the reaction and a level 1.1 eV under the gas.", "doubts": ["Some of these results are doubtful; see the notes after them."], "values": [{"quantity": "energy of the saddle, from the layer and the gas apart", "eV": {"r²SCAN+rVV10": 0.01, "HSE06-D3(BJ)": 0.04, "optB88-vdW": -0.09, "rev-vdW-DF2": 0.23}, "agreement": "The slab's 4 methods with dispersion disagree on the sign, and span 0.32 eV."}, {"quantity": "barrier, from the bound precursor to the saddle", "eV": {"r²SCAN+rVV10": 1.12, "HSE06-D3(BJ)": 1.14, "optB88-vdW": 1.04, "rev-vdW-DF2": 1.18}, "agreement": "The slab's 4 methods with dispersion span 0.14 eV, or 12% of r²SCAN+rVV10's value."}, {"quantity": "that top less the same reaction's on the clean face, each from its own reactants apart, in its own cell and at its own best site, which needn't be the same one", "eV": {"r²SCAN+rVV10": 0.56, "HSE06-D3(BJ)": 0.6, "optB88-vdW": 0.46, "rev-vdW-DF2": 0.59}, "agreement": "The slab's 4 methods with dispersion agree on the sign, and span 0.14 eV, or 25% of r²SCAN+rVV10's value."}, {"quantity": "reaction energy with all the products on the surface, from the layer and the gas apart", "eV": {"r²SCAN+rVV10": -0.15, "HSE06-D3(BJ)": -0.13, "optB88-vdW": -0.23, "rev-vdW-DF2": 0.07}, "agreement": "The slab's 4 methods with dispersion disagree on the sign, and span 0.30 eV, or 200% of r²SCAN+rVV10's value."}, {"quantity": "reaction energy with its last product in the gas, from the layer and the gas apart", "eV": {"r²SCAN+rVV10": 0.27, "HSE06-D3(BJ)": 0.17, "optB88-vdW": 0.2, "rev-vdW-DF2": 0.44}, "agreement": "The slab's 4 methods with dispersion agree on the sign, and span 0.27 eV, or 100% of r²SCAN+rVV10's value."}], "states": [{"state": "the reaction's top", "energy_eV": 0.01, "lengths_Å": {"H95–Cl155": 1.3, "W153–O96": 1.87, "O94–H95": 2.34, "H97–O94": 0.96, "W153–Cl155": 2.65, "O96–H97": 3.55}, "height_of_its_W_above_the_undisturbed_layer's_highest_heavy_atom_Å": -0.6, "bonded_neighbours_Å": {"O94": "H97 0.96, Si72 1.64", "H95": "Cl155 1.30", "O96": "Si74 1.64, W153 1.87", "H97": "O94 0.96", "W153": "O96 1.87, Cl158 2.26, Cl156 2.30, Cl157 2.31, Cl154 2.35, Cl155 2.65", "Cl155": "H95 1.30, W153 2.65"}, "bader_charges_e": {"O94": -1.44, "H95": 0.37, "O96": -1.34, "H97": 0.61, "W153": 2.4, "Cl155": -0.29}, "moments_muB": {"cell": 1.0, "W153": 0.75}, "gap_eV": {"r²SCAN+rVV10": 0.81, "HSE06-D3(BJ)": 1.63}, "dipole_e_Å": -0.49}, {"state": "the products on the surface", "energy_eV": -0.15, "lengths_Å": {"H95–Cl155": 1.35, "W153–O96": 1.88, "O94–H95": 1.59, "H97–O94": 0.96, "W153–Cl155": 2.65, "O96–H97": 3.52}, "height_of_its_W_above_the_undisturbed_layer's_highest_heavy_atom_Å": -0.6, "bonded_neighbours_Å": {"O94": "H97 0.96, Si72 1.66", "H95": "Cl155 1.35", "O96": "Si74 1.63, W153 1.88", "H97": "O94 0.96", "W153": "O96 1.88, Cl158 2.26, Cl156 2.30, Cl157 2.30, Cl154 2.35, Cl155 2.65", "Cl155": "H95 1.35, W153 2.65"}, "bader_charges_e": {"O94": -1.42, "H95": 0.45, "O96": -1.36, "H97": 0.62, "W153": 2.4, "Cl155": -0.4}, "moments_muB": {"cell": 1.0, "W153": 0.76}, "gap_eV": {"r²SCAN+rVV10": 0.82, "HSE06-D3(BJ)": 1.64}, "dipole_e_Å": -0.66}, {"state": "the surface without what leaves", "energy_eV": 0.27, "lengths_Å": {"W153–O96": 1.82, "H97–O94": 0.96, "O96–H97": 3.51}, "height_of_its_W_above_the_undisturbed_layer's_highest_heavy_atom_Å": -0.7, "bonded_neighbours_Å": {"O94": "H97 0.96, Si72 1.63", "O96": "Si74 1.65, W153 1.82", "H97": "O94 0.96", "W153": "O96 1.82, Cl154 2.25, Cl156 2.26, Cl157 2.30, Cl158 2.33"}, "bader_charges_e": {"O94": -1.44, "O96": -1.3, "H97": 0.6, "W153": 2.39}, "moments_muB": {"cell": 1.0, "W153": 0.74}, "gap_eV": {"r²SCAN+rVV10": 0.66, "HSE06-D3(BJ)": 1.59}, "dipole_e_Å": -0.47}], "positions_Å": {"the reaction's top": "Si72 8.44 5.73 14.60; Si74 7.37 1.85 14.86; O94 9.10 4.24 14.83; H95 9.63 4.01 17.10; O96 7.19 2.61 16.30; H97 9.73 3.92 14.19; W153 7.24 2.23 18.13; Cl154 7.64 -0.04 17.64; Cl155 9.78 2.84 17.64; Cl156 7.05 4.42 18.81; Cl157 8.13 1.75 20.20; Cl158 5.06 1.79 18.50"}, "notes_on_the_results": {"doubts": ["Its saddle wasn't followed down to the reactants and the products."]}}, {"sort": "an attack across the Si–O bond that anchors the inhibitor", "equation": "O–[C₄H₁₂NSi]* + WCl₅ → O–WCl₄* + [C₄H₁₂NSi]Cl"}], "not_searched": ["The clean face's reaction WCl₅ → WCl₄* + Cl* wasn't searched here."], "rates": {"celsius": [250, 400, 550], "gas_pressure_Pa": 10, "log10_collisions_with_a_site_per_second": [4.1, 4.0, 4.0], "the_whole_molecule": {"vibrations": "estimated", "entropy_of_adsorption_J_per_mol_K_at_400_C_and_1_bar": -178, "desorption": {"log10_prefactor_per_second_at_400_C": 17.1, "arrhenius_activation_energy_eV_at_400_C": {"r²SCAN+rVV10": 0.99, "rev-vdW-DF2": 0.84, "optB88-vdW": 1.01, "HSE06-D3(BJ)": 0.98}, "log10_rate_constant_per_second": {"r²SCAN+rVV10": [7.5, 9.7, 11.0], "rev-vdW-DF2": [9.0, 10.8, 12.0], "optB88-vdW": [7.3, 9.5, 10.9], "HSE06-D3(BJ)": [7.6, 9.8, 11.1], "spread": [1.7, 1.3, 1.1]}}, "log10_share_of_sites_taken_if_it_did_not_react": {"r²SCAN+rVV10": [-3.4, -5.6, -7.0], "rev-vdW-DF2": [-4.9, -6.8, -8.0], "optB88-vdW": [-3.2, -5.5, -6.9], "HSE06-D3(BJ)": [-3.5, -5.7, -7.1], "spread": [1.7, 1.3, 1.1]}}, "reactions": [{"equation": "O–H* + WCl₅ → O–WCl₄* + HCl", "vibrations": "calculated and from the clean face and estimated", "over_its_transition_state_from_the_bound_molecule": {"log10_prefactor_per_second_at_400_C": 13.2, "arrhenius_activation_energy_eV_at_400_C": {"r²SCAN+rVV10": 1.13, "rev-vdW-DF2": 1.19, "optB88-vdW": 1.05, "HSE06-D3(BJ)": 1.14}, "log10_rate_constant_per_second": {"r²SCAN+rVV10": [2.4, 4.8, 6.3], "rev-vdW-DF2": [1.8, 4.3, 6.0], "optB88-vdW": [3.1, 5.4, 6.8], "HSE06-D3(BJ)": [2.3, 4.7, 6.2], "spread": [1.3, 1.1, 0.8]}}, "log10_reverse_rate_constant_per_second": {"r²SCAN+rVV10": [11.1, 11.5, 11.9], "rev-vdW-DF2": [11.1, 11.6, 11.9], "optB88-vdW": [11.2, 11.7, 11.9], "HSE06-D3(BJ)": [11.0, 11.5, 11.8], "spread": [0.2, 0.2, 0.1]}, "desorption_of_its_by_product": {"log10_prefactor_per_second_at_400_C": 15.6, "arrhenius_activation_energy_eV_at_400_C": {"r²SCAN+rVV10": 0.34, "optB88-vdW": 0.35}, "log10_rate_constant_per_second": {"r²SCAN+rVV10": [12.2, 13.0, "at once"], "rev-vdW-DF2": [12.7, "at once", "at once"], "optB88-vdW": [12.1, 12.9, "at once"], "HSE06-D3(BJ)": ["at once", "at once", "at once"]}}, "log10_chance_that_a_colliding_molecule_reacts_before_it_leaves": {"r²SCAN+rVV10": [-5.2, -4.9, -4.7], "rev-vdW-DF2": [-7.2, -6.5, -6.0], "optB88-vdW": [-4.2, -4.2, -4.1], "HSE06-D3(BJ)": [-5.4, -5.1, -4.8], "spread": [3.0, 2.3, 1.9]}, "log10_rate_per_site_per_second_if_it_were_the_only_reaction": {"r²SCAN+rVV10": [-1.1, -0.9, -0.7], "rev-vdW-DF2": [-3.1, -2.5, -2.0], "optB88-vdW": [-0.1, -0.1, -0.1], "HSE06-D3(BJ)": [-1.3, -1.0, -0.8], "spread": [3.0, 2.4, 1.9]}}, {"equation": "O–[C₄H₁₂NSi]* + WCl₅ → O–WCl₄* + [C₄H₁₂NSi]Cl, where the inhibitor's group is in square brackets", "vibrations": "estimated", "over_its_transition_state_from_the_bound_molecule": {"log10_prefactor_per_second_at_400_C": 13.2, "log10_rate_constant_per_second": {"r²SCAN+rVV10": [-15.9, -9.5, -5.3], "rev-vdW-DF2": [-15.2, -8.8, -4.8], "optB88-vdW": [-13.9, -7.9, -4.0], "HSE06-D3(BJ)": [-16.3, -9.7, -5.5], "spread": [2.4, 1.8, 1.5]}}, "log10_rate_per_site_per_second_if_it_were_the_only_reaction": {"r²SCAN+rVV10": [-19.3, -15.1, -12.3], "rev-vdW-DF2": [-20.1, -15.6, -12.8], "optB88-vdW": [-17.2, -13.4, -10.9], "HSE06-D3(BJ)": [-19.8, -15.4, -12.6], "spread": [2.9, 2.2, 1.9]}}]}}, "on_the_layer_with_one_molecule_missing": {"the_layer_alone": {"room_above_the_roomiest_site_Å": 5.0, "gap_eV": {"r²SCAN+rVV10": 3.87, "HSE06-D3(BJ)": 4.79}, "band_edges_from_the_vacuum_eV": {"r²SCAN+rVV10": {"highest_filled": -5.25, "lowest_empty": -1.38}, "HSE06-D3(BJ)": {"highest_filled": -5.95, "lowest_empty": -1.16}}, "dipole_e_Å": -0.1}, "binding": {"origin": "It was proposed on the full layer, and DFT began from that layer's structures less the missing molecule, since the search here had found nothing as low.", "value": {"quantity": "adsorption energy of the whole precursor, which is negative where it binds", "eV": {"r²SCAN+rVV10": -0.94, "HSE06-D3(BJ)": -0.98, "optB88-vdW": -0.97, "rev-vdW-DF2": -0.8}, "agreement": "The slab's 4 methods with dispersion agree on the sign, and span 0.18 eV, or 19% of r²SCAN+rVV10's value."}, "held_by": "bonding of its W to an inhibitor's N", "shortest_distances_Å": {"its W to an inhibitor's N": 2.42}, "height_of_its_W_above_the_undisturbed_layer's_highest_heavy_atom_Å": 1.5, "bader_charge_of_the_bound_molecule_e": -0.16, "notes_on_the_results": {"doubts": ["The precursor binds less strongly here than on the full layer. That layer's pose was tried here too, less the missing molecule, and did worse than there.", "The search met a form of the layer that lies 0.30 eV below the one that it was given, and its energies count from that."]}}, "reactions": [{"sort": "exchange of its Cl with the face's O–H", "equation": "O–H* + WCl₅ → O–WCl₄* + HCl", "outcome": "DFT converged a saddle, which in the learned potential leads from the whole precursor to the products. On the way in between the inhibitors, the potential found no hump that lay above both its own top of the reaction and a level 1.1 eV under the gas.", "values": [{"quantity": "energy of the saddle, from the layer and the gas apart", "eV": {"r²SCAN+rVV10": 0.1, "HSE06-D3(BJ)": 0.01, "optB88-vdW": -0.08, "rev-vdW-DF2": 0.24}, "agreement": "The slab's 4 methods with dispersion disagree on the sign, and span 0.32 eV, about a value near zero."}, {"quantity": "barrier, from the bound precursor to the saddle", "eV": {"r²SCAN+rVV10": 1.04, "HSE06-D3(BJ)": 0.99, "optB88-vdW": 0.89, "rev-vdW-DF2": 1.04}, "agreement": "The slab's 4 methods with dispersion span 0.15 eV, or 14% of r²SCAN+rVV10's value."}, {"quantity": "that top less the same reaction's on the clean face, each from its own reactants apart, in its own cell and at its own best site, which needn't be the same one", "eV": {"r²SCAN+rVV10": 0.64, "HSE06-D3(BJ)": 0.56, "optB88-vdW": 0.46, "rev-vdW-DF2": 0.59}, "agreement": "The slab's 4 methods with dispersion agree on the sign, and span 0.18 eV, or 28% of r²SCAN+rVV10's value."}, {"quantity": "reaction energy with all the products on the surface, from the layer and the gas apart", "eV": {"r²SCAN+rVV10": -0.38, "HSE06-D3(BJ)": -0.54, "optB88-vdW": -0.58, "rev-vdW-DF2": -0.23}, "agreement": "The slab's 4 methods with dispersion agree on the sign, and span 0.35 eV, or 92% of r²SCAN+rVV10's value."}, {"quantity": "reaction energy with its last product in the gas, from the layer and the gas apart", "eV": {"r²SCAN+rVV10": -0.21, "HSE06-D3(BJ)": -0.48, "optB88-vdW": -0.39, "rev-vdW-DF2": -0.12}, "agreement": "The slab's 4 methods with dispersion agree on the sign, and span 0.36 eV, or 171% of r²SCAN+rVV10's value."}], "states": [{"state": "the reaction's top", "energy_eV": 0.1, "lengths_Å": {"H93–Cl138": 1.45, "W136–O92": 2.02, "O92–H93": 1.36, "W136–Cl138": 2.63}, "height_of_its_W_above_the_undisturbed_layer's_highest_heavy_atom_Å": -1.3, "bonded_neighbours_Å": {"O92": "Si71 1.66, W136 2.02", "H93": "Cl138 1.45", "W136": "O92 2.02, Cl140 2.24, Cl141 2.26, Cl139 2.30, Cl137 2.33, Cl138 2.63", "Cl138": "H93 1.45, W136 2.63"}, "bader_charges_e": {"O92": -1.41, "H93": 0.49, "W136": 2.36, "Cl138": -0.47}, "moments_muB": {"cell": 1.0, "W136": 0.77}, "gap_eV": {"r²SCAN+rVV10": 0.33, "HSE06-D3(BJ)": 1.22}, "dipole_e_Å": -0.26}, {"state": "the products on the surface", "energy_eV": -0.38, "lengths_Å": {"H93–Cl138": 1.32, "W136–O92": 1.87, "O92–H93": 3.6, "W136–Cl138": 2.8}, "height_of_its_W_above_the_undisturbed_layer's_highest_heavy_atom_Å": -1.4, "bonded_neighbours_Å": {"O92": "Si71 1.65, W136 1.87", "H93": "Cl138 1.32", "W136": "O92 1.87, Cl140 2.24, Cl141 2.29, Cl139 2.30, Cl137 2.36, Cl138 2.80", "Cl138": "H93 1.32, W136 2.80"}, "bader_charges_e": {"O92": -1.35, "H93": 0.39, "W136": 2.4, "Cl138": -0.36}, "moments_muB": {"cell": 1.0, "W136": 0.75}, "gap_eV": {"r²SCAN+rVV10": 0.77, "HSE06-D3(BJ)": 1.66}, "dipole_e_Å": -0.41}, {"state": "the surface without what leaves", "energy_eV": -0.21, "lengths_Å": {"W136–O92": 1.82}, "height_of_its_W_above_the_undisturbed_layer's_highest_heavy_atom_Å": -1.5, "bonded_neighbours_Å": {"O92": "Si71 1.66, W136 1.82", "W136": "O92 1.82, Cl137 2.25, Cl139 2.25, Cl140 2.31, Cl141 2.32"}, "bader_charges_e": {"O92": -1.32, "W136": 2.4}, "moments_muB": {"cell": 1.0, "W136": 0.73}, "gap_eV": {"r²SCAN+rVV10": 0.79, "HSE06-D3(BJ)": 1.79}, "dipole_e_Å": -0.42}], "positions_Å": {"the reaction's top": "Si71 10.22 0.65 14.45; O92 11.00 0.71 15.91; H93 12.27 0.23 15.99; W136 10.75 -0.19 17.71; Cl137 9.96 -2.07 16.60; Cl138 13.17 -0.58 16.77; Cl139 11.63 1.60 18.87; Cl140 8.66 0.50 18.11; Cl141 11.34 -1.54 19.41"}, "notes_on_the_results": {"doubts": ["The search met a form of the layer that lies 0.30 eV below the one that it was given, and its energies count from that."]}}, {"sort": "an attack across the Si–O bond that anchors the inhibitor", "equation": "O–[C₄H₁₂NSi]* + WCl₅ → O–WCl₄* + [C₄H₁₂NSi]Cl"}], "not_searched": ["The clean face's reaction WCl₅ → WCl₄* + Cl* wasn't searched here."], "rates": {"celsius": [250, 400, 550], "gas_pressure_Pa": 10, "log10_collisions_with_a_site_per_second": [4.1, 4.0, 4.0], "the_whole_molecule": {"vibrations": "estimated", "entropy_of_adsorption_J_per_mol_K_at_400_C_and_1_bar": -188, "desorption": {"log10_prefactor_per_second_at_400_C": 17.6, "arrhenius_activation_energy_eV_at_400_C": {"r²SCAN+rVV10": 0.91, "rev-vdW-DF2": 0.77, "optB88-vdW": 0.94, "HSE06-D3(BJ)": 0.95}, "log10_rate_constant_per_second": {"r²SCAN+rVV10": [8.8, 10.8, 12.0], "rev-vdW-DF2": [10.2, 11.9, 12.9], "optB88-vdW": [8.5, 10.6, 11.9], "HSE06-D3(BJ)": [8.4, 10.5, 11.8], "spread": [1.8, 1.4, 1.1]}}, "log10_share_of_sites_taken_if_it_did_not_react": {"r²SCAN+rVV10": [-4.8, -6.8, -8.1], "rev-vdW-DF2": [-6.1, -7.9, -8.9], "optB88-vdW": [-4.5, -6.6, -7.9], "HSE06-D3(BJ)": [-4.4, -6.5, -7.8], "spread": [1.7, 1.4, 1.1]}}, "reactions": [{"equation": "O–H* + WCl₅ → O–WCl₄* + HCl", "vibrations": "calculated and from the clean face and estimated", "over_its_transition_state_from_the_bound_molecule": {"log10_prefactor_per_second_at_400_C": 13.2, "arrhenius_activation_energy_eV_at_400_C": {"r²SCAN+rVV10": 1.04, "rev-vdW-DF2": 1.04, "optB88-vdW": 0.9, "HSE06-D3(BJ)": 0.99}, "log10_rate_constant_per_second": {"r²SCAN+rVV10": [3.2, 5.4, 6.9], "rev-vdW-DF2": [3.2, 5.4, 6.8], "optB88-vdW": [4.6, 6.5, 7.7], "HSE06-D3(BJ)": [3.7, 5.8, 7.1], "spread": [1.4, 1.1, 0.9]}}, "log10_reverse_rate_constant_per_second": {"r²SCAN+rVV10": [8.3, 9.3, 9.9], "rev-vdW-DF2": [8.4, 9.3, 10.0], "optB88-vdW": [8.1, 9.1, 9.8], "HSE06-D3(BJ)": [7.6, 8.7, 9.5], "spread": [0.8, 0.6, 0.5]}, "desorption_of_its_by_product": "at once", "log10_chance_that_a_colliding_molecule_reacts_before_it_leaves": {"r²SCAN+rVV10": [-5.6, -5.4, -5.2], "rev-vdW-DF2": [-7.0, -6.5, -6.1], "optB88-vdW": [-3.9, -4.1, -4.1], "HSE06-D3(BJ)": [-4.8, -4.7, -4.6], "spread": [3.1, 2.4, 2.0]}, "log10_rate_per_site_per_second_if_it_were_the_only_reaction": {"r²SCAN+rVV10": [-1.6, -1.4, -1.2], "rev-vdW-DF2": [-2.9, -2.4, -2.1], "optB88-vdW": [0.1, -0.1, -0.1], "HSE06-D3(BJ)": [-0.7, -0.7, -0.7], "spread": [3.0, 2.3, 2.0]}}, {"equation": "O–[C₄H₁₂NSi]* + WCl₅ → O–WCl₄* + [C₄H₁₂NSi]Cl, where the inhibitor's group is in square brackets", "vibrations": "estimated", "over_its_transition_state_from_the_bound_molecule": {"log10_prefactor_per_second_at_400_C": 13.2, "log10_rate_constant_per_second": {"r²SCAN+rVV10": [-8.8, -3.9, -0.8], "rev-vdW-DF2": [-8.1, -3.4, -0.3], "optB88-vdW": [-7.4, -2.8, 0.1], "HSE06-D3(BJ)": [-9.4, -4.3, -1.1], "spread": [2.0, 1.5, 1.2]}}, "log10_rate_per_site_per_second_if_it_were_the_only_reaction": {"r²SCAN+rVV10": [-13.6, -10.7, -8.9], "rev-vdW-DF2": [-14.2, -11.2, -9.3], "optB88-vdW": [-11.8, -9.3, -7.7], "HSE06-D3(BJ)": [-13.7, -10.8, -8.9], "spread": [2.4, 1.9, 1.6]}}]}}, "run_times": ["annealing of the layer with the learned potential PET-MAD and D3(BJ), 2 runs (135 to 152 atoms): 984 to 1,276 s each on 16 vCPUs (AMD EPYC).", "search for the precursor's poses on the layer with the learned potential PET-MAD and D3(BJ), 2 runs (141 to 158 atoms): 632 to 737 s each on 16 vCPUs (AMD EPYC).", "search for the precursor's reaction in the layer with the learned potential PET-MAD and D3(BJ), 4 runs (141 to 158 atoms): 2,850 to 5,028 s each on 16 vCPUs (AMD EPYC).", "r²SCAN+rVV10 relaxation of a molecule in the DFT code, with the learned potential PET-MAD choosing the steps, 4 runs (2 to 19 atoms): 15 to 269 s each on 8 vCPUs (AMD EPYC, Intel Xeon).", "r²SCAN+rVV10 single point of a molecule in the DFT code, with a search for lower electronic states, 4 runs (2 to 19 atoms): 16 to 107 s each on 8 vCPUs (AMD EPYC, Intel Xeon).", "r²SCAN+rVV10 relaxation, with the learned potential PET-MAD choosing the steps, 22 runs (122 to 158 atoms): 20 to 1,298 s each on 16 vCPUs (AMD EPYC, Intel Xeon).", "anneals by molecular dynamics, and relaxations with a learned potential, and not DFT, 7 runs (141 to 158 atoms): 105 to 178 s each on one shared H100.", "r²SCAN+rVV10 single point, with a search for lower electronic states, 17 runs (122 to 158 atoms): 67 to 468 s each on 16 vCPUs (AMD EPYC, Intel Xeon).", "r²SCAN+rVV10 search for a saddle in the DFT code, with the learned potential PET-MAD choosing the steps, 4 runs (141 to 158 atoms): 272 to 1,106 s each on 16 vCPUs (AMD EPYC, Intel Xeon).", "rev-vdW-DF2 single point, with a search for lower electronic states, 3 runs (135 to 152 atoms): 52 to 101 s each on 16 vCPUs (AMD EPYC).", "optB88-vdW single point, with a search for lower electronic states, 3 runs (135 to 152 atoms): 47 to 211 s each on 16 vCPUs (AMD EPYC, Intel Xeon).", "HSE06-D3(BJ) single point, with a search for lower electronic states (152 atoms): 14 s on one H200.", "rev-vdW-DF2 single point of a molecule in the DFT code, with a search for lower electronic states, 4 runs (2 to 19 atoms): 15 to 63 s each on 8 vCPUs (AMD EPYC, Intel Xeon).", "optB88-vdW single point of a molecule in the DFT code, with a search for lower electronic states, 4 runs (2 to 19 atoms): 11 to 66 s each on 8 vCPUs (AMD EPYC, Intel Xeon).", "HSE06-D3(BJ) single point of a molecule in the DFT code, with a search for lower electronic states, 3 runs (6 to 19 atoms): 26 to 91 s each on 16 vCPUs (AMD EPYC, Intel Xeon).", "HSE06-D3(BJ) single point of a molecule in the DFT code, with a search for lower electronic states (2 atoms): 14 s on 8 vCPUs (AMD EPYC).", "rev-vdW-DF2 single points on 7 structures in the DFT code, with a search for lower electronic states, 2 runs (141 to 158 atoms): 1,055 to 2,935 s each on 16 vCPUs (Intel Xeon).", "optB88-vdW single points on 7 structures in the DFT code, with a search for lower electronic states, 2 runs (141 to 158 atoms): 481 to 1,246 s each on 16 vCPUs (AMD EPYC).", "HSE06-D3(BJ) single points on 7 structures in the DFT code, with a search for lower electronic states, 2 runs (141 to 158 atoms): 2,173 to 7,257 s each on 16 vCPUs (AMD EPYC, Intel Xeon).", "r²SCAN+rVV10 force constants by finite differences in the DFT code, 4 runs (135 to 158 atoms): 291 to 2,157 s each on 16 vCPUs (AMD EPYC, Intel Xeon).", "r²SCAN+rVV10 force constants by finite differences in the DFT code (6 atoms): 351 s on 8 vCPUs (AMD EPYC).", "HSE06-D3(BJ) single point, with a search for lower electronic states (135 atoms): 17 s on one H100.", "HSE06-D3(BJ) single point, with a search for lower electronic states (141 atoms): 1,127 s on 16 vCPUs (Intel Xeon)."]}